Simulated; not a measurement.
{"material": "amorphous SiO₂/largely crystalline HfO₂ with an oxide layer of Sm, at 10.9×10¹⁴ cations/cm²", "family": "thinner and thicker dipole layers between amorphous silica and largely crystalline hafnia", "design": {"dopant": "Sm", "codopant": null, "share": 50, "cations": 12}, "added_cations_1e14_per_cm2": {"Sm": 10.88}, "method": "Learned potentials made this structure. NEP89 quenched the two films, and PET-MAD relaxed them, and then, with every mass set to 25 u, melted the middle of the stack at 5000 K, held it at 3200 K for 4.5 ps, cooled it to 1400 K in 9 ps and then to 100 K, and relaxed it. r²SCAN in our DFT code at 500 eV (PAW, Γ point, dipole correction) then relaxed it for up to 12 steps, towards 0.12 eV/Å. Atoms tagged 0 stayed where the potentials put them, and those tagged 2 moved as one body. The undoped stacks' and crystalline oxides' values were calculated beforehand in our DFT code, with the same PAW files. A threshold shift is the vacuum step of a blank, which is the same stack with a layer of HfO₂, less this stack's. The learned potential is poor for open 4f shells, so it melted Y in place of Sm, and only the DFT relaxation tells the two apart. There Sm is trivalent, with its 4f electrons held in the core, so their levels are left out of the gap. The blank's layer has as many cations as this one. What HSE06 adds to the blank is taken from a blank with eight. No cell was tested for whether bonds still join the silica to the hafnia.", "check_against_measurements": "At this dose the method failed its check. With La, Al and Y, mean shifts from the blank were 0.37 V off, where predicting no shift gives 0.29, though the three came out in the measured order. From the stack with no layer, which wasn't the check's zero, they were 0.20 V off. The measured values were interpolated or scaled from other doses, and the other elements and quantities are unchecked at this one. No measured shift was compared for Sm.", "limits": "There is no silicon channel, gate metal or fixed charge, and the layer was put at the interface by hand. The potentials have no explicit long-range electrostatics. PET-MAD's energies favour large dipoles more than r²SCAN's do, so it probably exaggerates differences between layers. The slab's free faces can set its gap. The melt's height is fixed by an assumed volume for each oxide, which the added thickness mostly repeats.", "note": "This is one small glass. Its step scatters from glass to glass by 0.6 to 1.2 V, depending on the layer, so only the mean of many is a prediction. A state's shares are as our DFT code divides it among the atoms, and another division would give other shares.", "caution": "Some of these results are doubtful; see the notes after them.", "zero_of_the_shifts": "The blank only adds HfO₂ to HfO₂, which should shift nothing, yet its vacuum step lies 0.41 ± 0.05 V from that of the stack with no layer, for an unknown cause. So the zero of these shifts is unsure by about that much, and those from the blank were mostly more negative than the measured ones.", "threshold_shift_of_all_cells_V": {"mean": -0.687, "standard_error": 0.083, "cells": 125, "mean_from_the_stack_with_no_layer": -0.275}, "r2SCAN": {"vacuum_step_hafnia_less_silica_eV": -1.615, "slab_gap_eV": 4.086, "highest_filled_state_shares": {"O": 0.94, "Si": 0.01, "Hf": 0.02, "Sm": 0.03}, "lowest_empty_state_shares": {"O": 0.45, "Si": 0.0, "Hf": 0.45, "Sm": 0.09}, "threshold_shift_V": -0.141, "largest_force_left_eV_per_angstrom": 0.076, "dopants": {"Sm": {"effective_coordination_number": 5.39, "oxygen_bond_angstrom": 2.341, "share_of_its_oxygens_on_Si": 0.51, "share_of_its_oxygens_on_Hf": 0.6}}, "Si_O_Si_bridges": 38, "oxygens_on_one_Si": 20, "O_O_bonds": 0}, "structure_from_the_learned_potentials": {"cell_angstrom": [10.5, 10.5, 31.0], "elements": "O O O O O O O O O Si O O Si Si O Si Si Si O O O O O O O Si O O O O O Si O O O O O O O O O O Si Si Si O Si O O O Si O O O Si Si O O Si Si Si O Si O Si Si O O Si O Si Si O Hf O O Hf Hf Hf O O Hf Hf O O O O Hf O O O O Hf Hf Hf Hf Hf O O O O Hf Hf O O O Hf O Hf O O O Hf Hf O O Hf O O Hf O Hf O O O Hf Hf O O O O O O Hf O O O O O O O O O O O O Sm O O O Sm O Sm O Sm O Sm Sm Sm O O O O O O O Sm Sm O O Sm Sm O Sm", "tags": "011011101101010001010010001001110010000111001101111111010001000001001111211122121221111211221111112221122222122211212222221212211111221222121111111111111111111111111111111111", "positions_angstrom": [[2.528, 2.356, 7.943], [2.384, 7.722, 11.227], [9.945, 0.263, 11.007], [9.384, 2.866, 5.67], [4.29, 3.24, 13.382], [3.49, 2.314, 18.07], [5.08, 9.176, 15.227], [5.701, 1.542, 8.328], [5.106, 2.002, 10.987], [2.412, 8.459, 9.798], [9.777, 0.232, 5.939], [8.879, 4.774, 14.242], [1.121, 2.605, 8.716], [0.612, 10.339, 15.905], [4.651, 5.591, 5.4], [5.046, 5.304, 8.554], [5.757, 1.38, 6.715], [10.124, 9.593, 9.893], [10.267, 6.33, 7.755], [1.405, 1.263, 16.576], [6.161, 8.542, 8.057], [0.676, 4.146, 8.56], [4.976, 6.541, 12.57], [8.3, 8.687, 6.388], [2.06, 7.514, 8.541], [2.782, 2.344, 6.324], [6.983, 8.167, 13.232], [6.246, 7.569, 5.614], [6.214, 5.723, 7.522], [9.445, 8.171, 10.448], [1.238, 9.568, 9.751], [0.347, 1.542, 11.63], [2.756, 3.814, 5.636], [6.211, 10.37, 6.241], [7.498, 2.648, 10.029], [10.495, 1.789, 7.875], [9.468, 9.701, 8.394], [2.093, 6.323, 6.231], [4.251, 1.66, 6.102], [3.875, 9.082, 9.421], [1.029, 2.235, 10.283], [5.995, 8.436, 10.794], [6.706, 8.83, 6.56], [8.045, 3.649, 6.256], [6.254, 7.409, 12.051], [4.902, 0.743, 13.321], [3.29, 5.213, 6.218], [6.849, 2.632, 12.876], [9.996, 0.432, 14.932], [4.807, 6.638, 9.426], [5.301, 2.198, 12.6], [5.422, 4.034, 9.446], [7.425, 6.376, 11.354], [9.247, 7.393, 14.842], [1.117, 7.121, 7.269], [5.413, 0.215, 14.814], [1.428, 1.684, 5.675], [7.371, 4.934, 5.428], [9.78, 4.975, 8.521], [2.328, 1.185, 17.968], [6.162, 5.963, 5.917], [6.855, 2.518, 6.28], [9.676, 9.382, 6.823], [8.59, 4.231, 7.696], [10.389, 1.69, 6.243], [5.248, 8.215, 9.374], [3.717, 4.89, 7.749], [0.492, 8.458, 6.578], [8.991, 6.748, 11.005], [9.271, 5.424, 10.014], [5.949, 2.49, 9.655], [9.752, 6.15, 13.974], [3.618, 9.162, 25.6], [1.55, 5.553, 16.071], [7.198, 4.22, 18.055], [6.605, 3.411, 15.586], [1.87, 2.761, 25.17], [1.87, 8.01, 25.167], [7.315, 4.029, 20.143], [7.121, 6.721, 25.536], [5.611, 2.749, 19.723], [3.619, 5.346, 24.069], [5.37, 8.009, 25.168], [5.491, 10.497, 19.894], [8.838, 2.728, 19.766], [3.549, 5.38, 21.999], [7.207, 2.738, 21.731], [0.123, 0.096, 24.069], [0.421, 2.71, 21.51], [2.144, 4.898, 19.586], [0.117, 3.911, 25.593], [5.368, 9.476, 23.78], [3.882, 3.989, 19.212], [1.698, 4.281, 21.402], [5.25, 6.583, 21.511], [7.345, 9.679, 19.386], [8.228, 4.559, 16.304], [7.114, 5.481, 21.94], [0.12, 6.722, 25.536], [3.621, 1.471, 25.542], [1.87, 4.225, 23.778], [5.556, 1.455, 21.427], [3.881, 9.341, 19.722], [8.872, 9.48, 23.776], [1.872, 1.499, 23.588], [8.873, 6.751, 23.582], [8.87, 2.759, 25.163], [0.12, 9.163, 25.594], [8.973, 1.524, 21.445], [7.117, 3.91, 25.589], [5.366, 1.497, 23.582], [7.121, 1.47, 25.533], [8.687, 6.807, 21.28], [1.806, 1.096, 21.25], [5.37, 6.748, 23.584], [7.34, 0.641, 17.966], [5.368, 2.76, 25.163], [8.869, 4.228, 23.775], [8.875, 1.5, 23.58], [0.119, 5.345, 24.068], [1.872, 6.747, 23.585], [7.12, 0.094, 24.067], [10.076, 5.506, 16.829], [3.62, 3.912, 25.596], [8.985, 0.085, 19.946], [7.119, 5.345, 24.068], [3.62, 0.094, 24.073], [6.912, 7.876, 20.763], [8.408, 5.756, 19.681], [4.662, 8.063, 18.367], [3.768, 7.88, 21.119], [3.731, 0.392, 21.895], [1.872, 9.474, 23.776], [8.871, 8.012, 25.164], [6.727, 6.223, 16.055], [3.619, 6.72, 25.54], [0.12, 1.47, 25.54], [5.367, 4.226, 23.773], [7.156, 0.26, 21.884], [7.12, 9.161, 25.593], [5.399, 5.348, 19.942], [4.555, 4.757, 17.47], [4.585, 1.246, 15.781], [10.161, 7.807, 20.327], [1.498, 1.375, 12.741], [9.042, 2.718, 16.424], [4.841, 4.756, 15.271], [1.249, 1.406, 19.17], [3.317, 6.55, 15.17], [7.811, 8.236, 18.007], [9.542, 1.363, 18.115], [0.114, 0.198, 22.022], [5.929, 2.219, 17.384], [10.388, 9.69, 17.228], [3.335, 8.458, 16.468], [0.889, 5.965, 14.206], [8.487, 1.889, 14.426], [10.117, 7.568, 18.045], [8.174, 3.813, 11.609], [9.798, 6.329, 12.331], [3.098, 2.794, 20.959], [2.582, 3.91, 15.523], [3.057, 10.221, 18.004], [0.207, 5.673, 21.924], [9.677, 2.479, 12.332], [1.67, 7.162, 17.292], [7.37, 8.39, 15.264], [2.721, 1.937, 14.451], [7.034, 0.294, 14.948], [2.003, 9.662, 20.424], [6.269, 6.474, 18.187], [2.877, 6.702, 12.968], [1.891, 9.608, 15.265], [1.502, 7.921, 21.596]]}, "structure_after_r2SCAN": {"cell_angstrom": [10.5, 10.5, 31.0], "elements": "O O O O O O O O O Si O O Si Si O Si Si Si O O O O O O O Si O O O O O Si O O O O O O O O O O Si Si Si O Si O O O Si O O O Si Si O O Si Si Si O Si O Si Si O O Si O Si Si O Hf O O Hf Hf Hf O O Hf Hf O O O O Hf O O O O Hf Hf Hf Hf Hf O O O O Hf Hf O O O Hf O Hf O O O Hf Hf O O Hf O O Hf O Hf O O O Hf Hf O O O O O O Hf O O O O O O O O O O O O Sm O O O Sm O Sm O Sm O Sm Sm Sm O O O O O O O Sm Sm O O Sm Sm O Sm", "tags": "011011101101010001010010001001110010000111001101111111010001000001001111211122121221111211221111112221122222122211212222221212211111221222121111111111111111111111111111111111", "positions_angstrom": [[2.528, 2.356, 7.943], [2.453, 7.688, 11.184], [9.899, 0.269, 10.931], [9.384, 2.866, 5.67], [4.371, 3.052, 13.204], [3.708, 2.083, 17.804], [5.299, 8.852, 14.91], [5.701, 1.542, 8.328], [5.134, 1.888, 10.858], [2.443, 8.47, 9.784], [9.777, 0.232, 5.939], [8.949, 4.694, 14.004], [1.121, 2.605, 8.716], [0.787, 9.963, 15.744], [4.651, 5.591, 5.4], [5.046, 5.304, 8.554], [5.757, 1.38, 6.715], [10.159, 9.59, 9.857], [10.267, 6.33, 7.755], [1.54, 0.957, 16.406], [6.161, 8.542, 8.057], [0.676, 4.146, 8.56], [5.249, 6.363, 12.551], [8.3, 8.687, 6.388], [2.06, 7.514, 8.541], [2.782, 2.344, 6.324], [7.328, 8.057, 13.112], [6.246, 7.569, 5.614], [6.214, 5.723, 7.522], [9.524, 8.167, 10.39], [1.275, 9.594, 9.746], [0.353, 1.492, 11.535], [2.756, 3.814, 5.636], [6.211, 10.37, 6.241], [7.532, 2.687, 9.938], [10.495, 1.789, 7.875], [9.468, 9.701, 8.394], [2.093, 6.323, 6.231], [4.251, 1.66, 6.102], [3.906, 9.09, 9.41], [1.115, 2.204, 10.263], [6.026, 8.397, 10.814], [6.706, 8.83, 6.56], [8.045, 3.649, 6.256], [6.43, 7.348, 12.019], [4.98, 0.513, 13.108], [3.29, 5.213, 6.218], [6.905, 2.417, 12.734], [9.956, -0.087, 14.971], [4.806, 6.633, 9.435], [5.374, 1.996, 12.452], [5.409, 4.04, 9.466], [7.534, 6.35, 11.214], [9.655, 7.181, 14.894], [1.117, 7.121, 7.269], [5.519, -0.09, 14.562], [1.428, 1.684, 5.675], [7.371, 4.934, 5.428], [9.78, 4.975, 8.521], [2.565, 0.935, 17.746], [6.162, 5.963, 5.917], [6.855, 2.518, 6.28], [9.676, 9.382, 6.823], [8.59, 4.231, 7.696], [10.389, 1.69, 6.243], [5.271, 8.212, 9.39], [3.717, 4.89, 7.749], [0.492, 8.458, 6.578], [9.101, 6.758, 10.967], [9.395, 5.414, 10.024], [5.988, 2.497, 9.606], [9.956, 5.988, 13.866], [3.902, 8.875, 25.353], [1.774, 5.222, 15.827], [7.436, 3.913, 17.819], [6.871, 3.106, 15.343], [2.153, 2.474, 24.923], [2.154, 7.723, 24.921], [7.575, 3.734, 19.887], [7.405, 6.434, 25.29], [5.859, 2.466, 19.484], [3.902, 5.059, 23.822], [5.653, 7.722, 24.922], [5.808, 10.258, 19.621], [9.117, 2.473, 19.532], [3.812, 5.12, 21.76], [7.485, 2.447, 21.485], [0.407, -0.19, 23.822], [0.679, 2.424, 21.291], [2.396, 4.632, 19.359], [0.401, 3.625, 25.346], [5.652, 9.19, 23.533], [4.136, 3.738, 18.95], [1.968, 4.001, 21.161], [5.51, 6.301, 21.272], [7.648, 9.394, 19.202], [8.442, 4.301, 16.078], [7.385, 5.185, 21.696], [0.404, 6.435, 25.289], [3.904, 1.185, 25.295], [2.154, 3.939, 23.531], [5.843, 1.176, 21.179], [4.177, 9.12, 19.487], [9.155, 9.194, 23.529], [2.155, 1.212, 23.341], [9.156, 6.464, 23.335], [9.153, 2.472, 24.916], [0.404, 8.877, 25.347], [9.274, 1.267, 21.198], [7.4, 3.623, 25.342], [5.65, 1.21, 23.335], [7.404, 1.184, 25.286], [8.96, 6.483, 21.056], [2.089, 0.83, 21.012], [5.653, 6.462, 23.338], [7.66, 0.256, 17.684], [5.651, 2.473, 24.916], [9.152, 3.942, 23.528], [9.159, 1.214, 23.333], [0.403, 5.058, 23.821], [2.156, 6.461, 23.338], [7.403, -0.193, 23.82], [10.321, 5.109, 16.584], [3.903, 3.626, 25.349], [9.263, -0.171, 19.74], [7.402, 5.059, 23.821], [3.903, -0.192, 23.827], [7.166, 7.564, 20.482], [8.7, 5.472, 19.417], [4.903, 7.856, 18.125], [4.088, 7.634, 20.859], [4.03, 0.104, 21.632], [2.156, 9.187, 23.529], [9.154, 7.725, 24.918], [7.016, 5.956, 15.823], [3.903, 6.434, 25.293], [0.404, 1.184, 25.293], [5.651, 3.94, 23.527], [7.424, -0.041, 21.65], [7.404, 8.875, 25.346], [5.644, 5.026, 19.746], [4.763, 4.588, 17.249], [4.685, 0.856, 15.593], [10.348, 7.57, 20.139], [1.418, 1.16, 12.67], [9.325, 2.494, 16.122], [5.113, 4.578, 14.997], [1.531, 1.176, 18.975], [3.424, 6.257, 14.862], [8.08, 8.0, 17.763], [9.852, 1.091, 17.822], [0.412, -0.112, 21.781], [6.172, 1.829, 17.127], [10.786, 9.286, 17.13], [3.53, 8.182, 16.208], [1.042, 5.541, 13.96], [8.662, 1.631, 14.18], [10.341, 7.136, 17.838], [8.152, 3.891, 11.609], [9.928, 6.417, 12.286], [3.359, 2.53, 20.739], [2.786, 3.593, 15.409], [3.329, 10.005, 17.787], [0.446, 5.376, 21.677], [9.752, 2.497, 12.204], [1.946, 6.768, 17.094], [7.786, 8.376, 15.226], [2.822, 1.61, 14.322], [7.106, 0.133, 14.772], [2.296, 9.438, 20.146], [6.52, 6.237, 17.984], [3.016, 6.232, 12.624], [2.071, 9.423, 14.963], [1.753, 7.697, 21.367]]}, "notes_on_the_results": {"known_limit": "Where our DFT code holds a lanthanide's 4f shell in the core, it uses pslibrary's PAW files with an added f projector. That projector was set by agreement with VASP, so a repeat in VASP isn't wholly independent. "}, "run_times": ["melt and quench of 2 cells with the learned potential PET-MAD, 64 runs (174 atoms): 2,109 to 6,602 s each on 4 vCPUs (AMD EPYC, Intel Xeon).", "r²SCAN relaxation in our DFT code, 126 runs (174 atoms): 210 to 1,578 s each on 16 vCPUs (AMD EPYC, Intel Xeon).", "HSE06 single point in our DFT code, 4 runs (174 atoms): 785 to 1,140 s each on 16 vCPUs (AMD EPYC, Intel Xeon)."]}